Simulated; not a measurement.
{"material": "amorphous Co₅₁B₃₂Fe₁₇", "nominal_atomic_percent": {"B": 32.0, "Co": 51.0, "Fe": 17.0}, "how_its_cells_were_made": "The learned potential PET-OMat-S 1.0 cooled 4 melts of about 100 atoms (starting temperature 2500 to 2800 K) at 69 to 78 K/ps, with its pressure corrected to DFT's, to 45% of their starting temperature, and then to 300 K in a few ps. VASP, in r²SCAN at one k-point, with collinear spin from a ferromagnetic start, then relaxed each glass's atoms and volume at 0 K. So fast a quench leaves more disorder than a real glass has, and the composition may really crystallise or unmix.", "cell": "Number 3 of 4. One cell's values scatter about the glass's.", "atoms_in_the_cell": {"B": 32, "Co": 50, "Fe": 17}, "structure": {"method": "A learned potential's quench, relaxed in r²SCAN by VASP.", "cubic_cell_side_angstrom": 9.688, "positions_angstrom": {"B": [[4.72, 6.12, 2.13], [5.22, 9.21, 1.54], [5.76, 3.01, 2.16], [4.48, 1.81, 8.11], [6.99, 7.67, 6.31], [9.16, 4.51, 2.94], [8.24, 8.37, 9.26], [2.24, 9.47, 3.31], [7.57, 9.66, 3.94], [2.72, 8.72, 6.97], [5.9, 0.46, 4.64], [3.06, 1.34, 9.22], [3.7, 8.38, 0.77], [7.32, 2.35, 6.71], [2.2, 4.46, 1.78], [3.58, 4.24, 0.18], [5.24, 0.26, 7.48], [5.6, 6.3, 8.61], [3.42, 2.22, 5.23], [3.4, 7.26, 6.49], [9.04, 0.66, 4.66], [1.06, 7.0, 3.71], [3.34, 4.23, 4.25], [9.54, 7.65, 1.88], [4.21, 2.16, 2.4], [0.64, 3.32, 7.67], [1.37, 1.75, 7.14], [1.5, 4.81, 7.21], [7.39, 4.52, 9.17], [8.66, 1.64, 0.25], [0.21, 8.7, 8.62], [4.03, 7.15, 4.81]], "Co": [[5.32, 1.78, 6.16], [5.91, 0.96, 2.68], [3.14, 0.95, 6.87], [7.58, 8.41, 2.25], [8.74, 8.21, 5.23], [9.62, 2.66, 3.91], [7.35, 1.97, 4.65], [4.06, 4.21, 2.24], [2.24, 8.16, 4.9], [7.17, 0.08, 6.23], [8.43, 3.01, 8.33], [9.25, 1.76, 6.3], [6.48, 1.57, 8.38], [3.9, 0.58, 4.23], [0.87, 9.44, 6.92], [8.72, 7.54, 7.46], [6.67, 6.27, 2.46], [0.27, 7.05, 0.02], [5.46, 7.46, 0.7], [2.5, 2.67, 0.97], [2.82, 3.09, 8.18], [2.49, 2.6, 3.39], [0.17, 8.95, 3.37], [0.29, 6.14, 5.72], [6.42, 3.99, 5.69], [7.47, 6.6, 9.5], [5.57, 4.98, 0.48], [5.08, 5.5, 4.16], [9.49, 9.41, 0.8], [4.06, 7.73, 8.35], [8.82, 6.48, 3.35], [8.53, 0.43, 8.24], [9.34, 5.26, 8.19], [2.89, 6.17, 3.24], [4.73, 8.8, 6.0], [1.44, 0.93, 4.85], [7.23, 5.61, 7.34], [3.42, 0.5, 1.75], [8.35, 5.04, 1.18], [0.85, 5.8, 1.88], [0.89, 1.66, 9.12], [4.12, 3.93, 6.17], [4.2, 8.06, 2.87], [1.11, 1.1, 2.12], [5.04, 2.9, 4.06], [4.66, 0.1, 9.36], [6.41, 8.36, 8.11], [1.89, 8.15, 1.78], [8.35, 1.25, 2.4], [7.19, 2.9, 0.81]], "Fe": [[2.15, 9.09, 9.18], [1.7, 3.28, 5.77], [4.81, 2.46, 0.41], [0.1, 3.17, 1.42], [1.44, 4.63, 9.44], [8.81, 4.05, 5.84], [1.17, 4.68, 3.93], [7.45, 6.05, 5.05], [1.56, 6.99, 7.66], [5.67, 3.81, 8.0], [6.23, 8.01, 4.3], [5.25, 6.33, 6.44], [7.22, 4.02, 3.27], [2.64, 5.64, 5.65], [3.52, 5.44, 8.08], [6.98, 0.19, 0.54], [3.12, 6.31, 0.72]]}}, "density": {"method": "The volume that VASP's r²SCAN gave after the learned potential's quench.", "known_error": "Against 31 measured amorphous metals it was 3% high on average, and its root-mean-square error in a change was 9%.", "g_per_cm3": 7.75}}